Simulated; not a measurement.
{"material": "Mo", "structure_type": "bcc", "space_group": "Im-3m (229)", "method": "Plane-wave PAW DFT, on a perfect, fully ordered crystal. r²SCAN, PBEsol and RPBE each relaxed it at 0 K within its space group, and searched its primitive cell for a lower electronic or magnetic state. Each keeps its own lattice. The main method is r²SCAN, whose lattice and moments any further method takes, with no such search. Spin–orbit coupling is left out unless it's named. The linearised Boltzmann equation was solved with harmonic phonons and their couplings from density-functional perturbation theory. It leaves out thermal expansion, anharmonicity, defects, and scattering by other electrons or by spins. A mean resistivity is that of the mean conductivity. A mean free path is the Fermi surface's ρλ over the resistivity, unless it's weighted by the current.", "lab_check": "This method passed its lab check on elemental metals. At room temperature the main method differed from the measured phonon-limited resistivities of 7 nonmagnetic cubic metals by 8% on average (6 too low), and gave no value for one hexagonal one. In the one magnet, whose scattering by spins it leaves out, it was 55% too low. It differed from less certain values for Ru by 13% on average (all too low).", "conventional_cell_by_method": {"r²SCAN": {"a_A": 3.1508}, "PBEsol": {"a_A": 3.1298}, "RPBE": {"a_A": 3.175}}, "primitive_cell_in_r²SCAN": {"vectors_A": [[-1.5754, 1.5754, 1.5754], [1.5754, -1.5754, 1.5754], [1.5754, 1.5754, -1.5754]], "fractional_sites": [["Mo", 0.0, 0.0, 0.0]]}, "by_method": {"r²SCAN": {"resistivity_uohm_cm": {"295 K": 5.29, "373 K": 6.91, "673 K": 13.0}, "at_295_K": {"mean_free_path_nm": 11.8, "current_weighted_mean_free_path_nm": 13.5}, "on_the_0_K_Fermi_surface": {"electron_phonon_coupling": 0.419, "transport_coupling": 0.389, "log_mean_phonon_meV": 23.0, "squared_plasma_energy_eV2": 75.1}}, "PBEsol": {"resistivity_uohm_cm": {"295 K": 5.18, "373 K": 6.77, "673 K": 12.8}, "at_295_K": {"mean_free_path_nm": 11.3, "current_weighted_mean_free_path_nm": 13.0}, "on_the_0_K_Fermi_surface": {"electron_phonon_coupling": 0.428, "transport_coupling": 0.392, "log_mean_phonon_meV": 22.9, "squared_plasma_energy_eV2": 78.0}}, "RPBE": {"resistivity_uohm_cm": {"295 K": 5.8, "373 K": 7.56, "673 K": 14.2}, "at_295_K": {"mean_free_path_nm": 10.7, "current_weighted_mean_free_path_nm": 12.4}, "on_the_0_K_Fermi_surface": {"electron_phonon_coupling": 0.43, "transport_coupling": 0.398, "log_mean_phonon_meV": 21.7, "squared_plasma_energy_eV2": 70.3}}, "r²SCAN with spin–orbit coupling": {"resistivity_uohm_cm": {"295 K": 5.36, "373 K": 7.0, "673 K": 13.2}, "at_295_K": {"mean_free_path_nm": 11.8, "current_weighted_mean_free_path_nm": 13.6}, "on_the_0_K_Fermi_surface": {"electron_phonon_coupling": 0.416, "transport_coupling": 0.387, "log_mean_phonon_meV": 23.0, "squared_plasma_energy_eV2": 73.5}}}, "mean_resistivity_at_295_K": {"range_across_methods_as_percent_of_their_mean": 12.0, "over_copper's_in_the_same_functional": {"r²SCAN": 3.19, "PBEsol": 3.19, "RPBE": 3.11, "r²SCAN with spin–orbit coupling": 3.23}}, "convergence_in_r²SCAN_at_295_K": {"meshes": {"electrons": [24, 24, 24], "phonons": [6, 6, 6], "scattering": [24, 24, 24]}, "compared_with": {"electrons": [36, 36, 36], "phonons": [9, 9, 9], "scattering": [34, 34, 34]}, "largest_change_of_the_resistivity_along_an_axis_percent": 0.3}, "run_times": ["r²SCAN relaxation of the crystal, with a search for lower electronic states, in the DFT code (1 atoms): 18 s on 16 vCPUs (AMD EPYC).", "PBEsol relaxation of the crystal, with a search for lower electronic states, in the DFT code (1 atoms): 16 s on 16 vCPUs (AMD EPYC).", "RPBE relaxation of the crystal, with a search for lower electronic states, in the DFT code (1 atoms): 13 s on 16 vCPUs (AMD EPYC).", "r²SCAN phonons and phonon-limited resistivity, in the DFT code, 3 runs (1 atoms): 101 to 493 s each on 32 vCPUs (AMD EPYC).", "PBEsol phonons and phonon-limited resistivity, in the DFT code, 2 runs (1 atoms): 70 to 75 s each on 32 vCPUs (AMD EPYC).", "RPBE phonons and phonon-limited resistivity, in the DFT code, 2 runs (1 atoms): 78 to 84 s each on 32 vCPUs (AMD EPYC).", "r²SCAN with spin–orbit coupling phonons and phonon-limited resistivity, in the DFT code, 2 runs (1 atoms): 243 to 389 s each on 32 vCPUs (AMD EPYC)."]}